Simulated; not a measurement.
{"series": "Knocking atoms off bare Ru(0001), then modified (added O: 4 in the cell, or 5.3 per nm²), along the normal", "what_changes": "the kicked atoms", "about": "These values are gathered from the members' own records, and the series may have further members that aren't given here. A pair of members is compared in the methods that have both. The methods disagree on it if two put it in opposite orders, each by more than any stated margin, and it's otherwise too close to tell if one is within that margin. Signs are counted likewise. A percentage is null where the mean size is within the margin. Agreement between methods doesn't show that they're right.", "quantities": [{"quantity": "the least kick that takes it off, in eV", "methods_and_checks": ["Molecular dynamics in r²SCAN in VASP, on few k-points, with each threshold found to within 3%. Where surfaces are compared, each has one site, chosen for its few bonds to the host, and beside a foreign atom if any is. It needn't be the easiest site. A group's atoms all get the same velocity, and the threshold for a recoil of just one of them could be quite different. A sample was searched again in other functionals. Three thresholds in r²SCAN were checked against electron-beam damage. A threshold's largest part is the energy to free an atom, which was checked by 24 elements' cohesive energies, without zero-point or spin–orbit terms. In r²SCAN those are a mean of 0.36 eV (6%) off, and the differences between elements 0.51 eV (25%), of which 94% have the right sign. The three thresholds meet the marks that were set beforehand, but those differences miss theirs, of 20%, so a comparison between elemental solids is rough."], "members": [{"member": "O from atom 62, with 3 bonds to Ru", "r²SCAN": 5.51}, {"member": "Ru from atom 49, with 11 bonds to O and Ru", "note": "It probably has to squeeze past another atom.", "r²SCAN": 10.9, "PBEsol": 13.6, "RPBE": 9.27}, {"member": "RuO from atom 49, with 12 bonds to O and Ru", "note": "It probably has to squeeze past another atom. Its own record lists doubts.", "r²SCAN": 12.6}]}, {"quantity": "the frozen removal energy, in eV", "methods_and_checks": ["In VASP, on few k-points. The energy to take the kicked atoms far away with every atom frozen, theirs and the slab's, as single points on the r²SCAN structure. The slab and the free atoms are each neutral, and each the lowest that a few starting spins led to. The other methods start from r²SCAN's electronic states, and only rVV10 has long-range dispersion. Nothing relaxes, so it's more than a desorption energy. It can't be measured."], "members": [{"member": "O from atom 62, with 3 bonds to Ru", "r²SCAN": 5.37, "r²SCAN+rVV10": 5.5, "PBEsol": 6.12, "RPBE": 4.96}, {"member": "Ru from atom 49, with 11 bonds to O and Ru", "r²SCAN": 8.72, "r²SCAN+rVV10": 9.16, "PBEsol": 10.41, "RPBE": 7.84}, {"member": "RuO from atom 49, with 12 bonds to O and Ru", "note": "Its own record lists doubts.", "r²SCAN": 9.8, "r²SCAN+rVV10": 10.34, "PBEsol": 11.21, "RPBE": 8.31}], "agreement": {"margin": 0.1, "all methods": {"on_each_member's_sign": {"agree": 3, "disagree": 0}, "on_each_pair's_order": {"agree": 3, "disagree": 0}}, "r²SCAN+rVV10 against r²SCAN": {"on_each_member's_sign": {"agree": 3, "disagree": 0}, "on_each_pair's_order": {"agree": 3, "disagree": 0}, "mean_difference": 0.37, "mean_absolute_difference_as_percent_of_the_mean_size": 4.6, "mean_absolute_difference_in_changes_between_members_as_percent_of_their_mean_size": 9.3}, "PBEsol against r²SCAN": {"on_each_member's_sign": {"agree": 3, "disagree": 0}, "on_each_pair's_order": {"agree": 3, "disagree": 0}, "mean_difference": 1.28, "mean_absolute_difference_as_percent_of_the_mean_size": 16.1, "mean_absolute_difference_in_changes_between_members_as_percent_of_their_mean_size": 21.2}, "RPBE against r²SCAN": {"on_each_member's_sign": {"agree": 3, "disagree": 0}, "on_each_pair's_order": {"agree": 3, "disagree": 0}, "mean_difference": -0.927, "mean_absolute_difference_as_percent_of_the_mean_size": 11.6, "mean_absolute_difference_in_changes_between_members_as_percent_of_their_mean_size": 24.4}}}]}